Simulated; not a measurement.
{"formula": "KTlO2", "space_group": "R-3m", "property": "phonon spectrum", "method": {"name": "harmonic phonons by finite displacements in r²SCAN", "program": "The DFT code for the forces and phonopy 4.13 for the interpolation, with our own scripts for the force constants and sums", "known_error": "In our tests of r²SCAN on insulators without moments, the highest optical frequency at Γ, without any longitudinal shift, was typically 1.3% from the measured one (91 crystals) and the entropy at 298 K 1.2% (62), with nine in ten within about 6 and 4%, but one soft polar mode was 30% too low."}, "notes": ["The force constants are from frozen waves at 8 distinct wavevectors, on a superlattice that is at least 13 Å across.", "The LO–TO splitting is from Born charges and ε∞ found by perturbation theory with r²SCAN.", "The optical frequencies at Γ are without the shift of the longitudinal modes.", "The sums over the modes are given whether or not the crystal survives to each temperature, and leave out anharmonicity and thermal expansion.", "An instability between the calculated wavevectors could be missed, as could a weak one to a uniform strain.", "The Debye temperature is that of a Debye spectrum with the same mean frequency, and can lie far from the usual one, which rests on the sound waves.", "The dispersion's lines are in the reciprocal axes of the conventional cell, and run from Γ up to the wave that doubles the primitive cell. A point with * is interpolated, which is least sure for the lowest branches, and can make a real mode imaginary. At ζ = 0 the longitudinal modes have their shift for that direction.", "Wavevectors q are in the reciprocal axes of the conventional cell.", "The vibrations are calculated without spin–orbit coupling, which can shift them with such heavy atoms.", "The remaining notes are on the crystal's structure and ground state.", "The gap in r²SCAN is typically 20 to 30% too narrow, by our tests."], "structure": {"cell": {"a": 3.449, "c": 18.302}, "sites": [["K", "3a", 0, 0, 0], ["Tl", "3b", 0, 0, 0.5], ["O", "6c", 0, 0, 0.232]], "relaxed_in": "r²SCAN", "starting_structure": "a calculated one from the Materials Project"}, "values": {"has_imaginary_modes": false, "highest_frequency_cm-1": 449, "optical_frequencies_at_gamma_cm-1": [105, 105, 191, 230, 230, 260, 260, 329, 430], "highest_longitudinal_frequency_at_gamma_cm-1": 447, "frequencies_at_zone_boundary_cm-1": {"q = (0, 0, 3/2)": [43, 43, 81, 90, 90, 193, 231, 231, 260, 260, 436, 440], "q = (0, 1/2, 1)": [75, 86, 118, 127, 169, 193, 218, 300, 318, 329, 394, 437], "q = (1/2, 0, 1/2)": [83, 86, 103, 153, 160, 182, 224, 299, 329, 338, 396, 428]}, "dispersion_cm-1": {"(ζ, 0, 0)": {"ζ = 0": [0, 0, 0, 105, 106, 191, 230, 230, 260, 329, 430, 447], "ζ = 3/8*": [75, 78, 105, 147, 158, 173, 223, 299, 323, 348, 385, 436], "ζ = 3/4": [62, 63, 104, 111, 151, 177, 218, 288, 303, 358, 395, 432], "ζ = 9/8*": [47, 56, 76, 94, 119, 184, 225, 253, 277, 310, 423, 439], "ζ = 3/2": [75, 86, 118, 127, 169, 193, 218, 300, 318, 329, 394, 437]}, "(ζ, ζ, 0)": {"ζ = 0": [0, 0, 0, 105, 106, 191, 230, 230, 260, 329, 430, 447], "ζ = 1/6*": [60, 77, 117, 118, 149, 167, 266, 280, 296, 360, 385, 439], "ζ = 1/4": [77, 106, 135, 137, 153, 169, 274, 305, 312, 367, 380, 424], "ζ = 1/3*": [78, 118, 124, 153, 162, 163, 276, 285, 334, 381, 389, 410], "ζ = 1/2": [75, 86, 118, 127, 169, 193, 218, 300, 318, 329, 394, 437]}, "(0, 0, ζ)": {"ζ = 0": [0, 0, 0, 105, 105, 213, 230, 230, 260, 260, 430, 443], "ζ = 3/8*": [15, 15, 29, 103, 103, 210, 230, 230, 260, 260, 431, 442], "ζ = 3/4*": [29, 29, 56, 98, 98, 203, 231, 231, 260, 260, 434, 440], "ζ = 9/8*": [39, 39, 74, 92, 92, 196, 231, 231, 260, 260, 435, 440], "ζ = 3/2": [43, 43, 81, 90, 90, 193, 231, 231, 260, 260, 436, 440]}}, "density_of_states": {"bin_width_cm-1": 25, "percent_of_modes": [0, 2, 7, 8, 11, 7, 10, 5, 2, 4, 4, 9, 5, 5, 4, 7, 3, 7]}, "mean_frequency_cm-1": 227, "mean_frequency_by_element_cm-1": {"K": 148, "Tl": 107, "O": 327}, "debye_temperature_of_the_mean_frequency_K": 436, "widest_gap_cm-1": 0, "zero_point_energy_meV_per_atom": 42.3, "vibrational_free_energy_meV_per_atom": {"50 K": 42, "100 K": 39, "200 K": 23, "298 K": -1, "600 K": -119, "1000 K": -333}, "vibrational_entropy_J_per_K_mol_atoms": {"50 K": 2.9, "100 K": 9.0, "200 K": 20.1, "298 K": 28.5, "600 K": 44.8, "1000 K": 57.3}, "isochoric_heat_capacity_J_per_K_mol_atoms": {"50 K": 5.6, "100 K": 12.4, "200 K": 19.5, "298 K": 22.1, "600 K": 24.2, "1000 K": 24.7}, "isochoric_specific_heat_at_298_K_J_per_g_K": 0.321, "mean_on_site_force_constant_N_per_m": {"K": 55, "Tl": 184, "O": 107}, "rms_displacement_along_one_axis_at_298_K_Å": {"K": 0.109, "Tl": 0.079, "O": 0.093}, "rms_displacement_along_one_axis_at_0_K_Å": {"K": 0.056, "Tl": 0.031, "O": 0.06}, "rms_displacement_by_axis_at_298_K_Å": {"K": {"c": 0.101, "perpendicular to c": 0.112}, "Tl": {"c": 0.09, "perpendicular to c": 0.073}, "O": {"c": 0.093, "perpendicular to c": 0.094}}}, "ground_state": {"method": "r²SCAN", "program": "dft", "energy_above_hull_meV_per_atom": 0, "magnetic_order": "none"}, "notes_on_the_results": {"notes": ["The zone's boundary is listed only where a wave doubles the cell. The softest mode there has 92% of its kinetic energy on Tl, and moves the atoms mostly perpendicular to c. Tl moves furthest.", "The spectrum has no gap wider than 6 cm⁻¹."]}, "run_times": {"this_property": ["r²SCAN single point, 19 runs: from 7 s (4 atoms, 512 k-points) to 26 s (8 atoms, 256 k-points) on 4 vCPUs (AMD EPYC), summing to 6.0 min.", "r²SCAN single point, 15 runs (16 atoms, 128 k-points): 11 to 16 s each on 16 vCPUs (AMD EPYC), summing to 3.5 min.", "r²SCAN DFPT permittivity and Born charges with their ground state (4 atoms, 432 k-points, further k-points of its own for the field's response): 28 s on 4 vCPUs (AMD EPYC).", "phonopy, phonon spectrum and thermal properties from given force constants (4 atoms): 3 s on 4 vCPUs (Intel Xeon).", "phonopy, phonon density of states from given force constants (4 atoms): 2 s on 4 vCPUs (Intel Xeon).", "phonopy, phonon dispersion from given force constants (4 atoms): 2 s on 4 vCPUs (Intel Xeon).", "Together these used 82 vCPU-minutes."]}}